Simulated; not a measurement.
{"material": "Cu(111) on KBr(001) (rock salt structure)", "family": "metal films on oxides and halides", "design": {"metal": "Cu(111)", "substrate": "KBr(001)"}, "interface": "Cu(111) on KBr(001) (rock salt structure)", "metal_structure": "fcc", "model": "A clean film on a clean face, at 0 K. It is strained to a common cell with at least six of its atoms to a layer, and never to a smaller one or a multiple of that, even where the two lattices match, so it usually meets the face at many different sites. The work of adhesion is the work to part them, or twice the metal's surface energy if that is less. The contact angle follows from it by the Young–Dupré equation.", "method": "r²SCAN+rVV10 with PAW at 450 eV, in the DFT code. The learned potential PET-MAD searched for the face's reconstruction and the film's placing, and DFT relaxed the lowest that it found, with the ceramic's lower half held and the film's outer layers rigid. There is no dipole correction. Each material's crystal and surface energy, and an insulator's band edges, were calculated once beforehand, and aren't among this design's timed runs.", "check_against_measurements": {"summary": "The work of adhesion was compared with published wetting, mostly read at second hand (Harding 1970, Ogino 1973, Li 1992, Gladkikh 2015, and others). Nearly all is of liquid drops, whose works were divided by 0.78, the median ratio of the liquids' measured tensions to the calculated surface energies. On 46 pairs, changes were 0.73 J/m² off, against 0.84 for predicting none, but changes of substrate alone were no better than predicting none, and Fe, Co and Ni on silica came out about 1 J/m² too low. So the least change is supported only for a change of metal. A single contact angle, fitted to all pairs, does better, at 0.60. Pairs that reacted in the laboratory were left out, though some are allowed here, such as Ti on MgO. The angle was not scored, and the height and the barrier are unchecked. Three pairs that were found later, on Y₂O₃ and BaTiO₃, were missed by 0.4 to 0.6 J/m², and leave those figures nearly as they are. Only 16 of the listed crystals were compared, so the rest are unchecked, as are films of Sb, Bi and compounds.", "properties": {"work of adhesion": {"bar": "missed, with an error in a change of 0.73 J/m² where at most 0.45 was allowed, and 73% of signs right where 80% were needed", "least_change_taken_as_resolved": "0.8 J/m²"}}, "failed": {"a work of adhesion's change between two substrates": "an error in a change of 0.68 J/m², against a bar of 0.45 and 0.60 for predicting no change"}}, "work_of_adhesion_J_per_m2": 0.44, "work_to_part_J_per_m2": 0.44, "work_to_part_before_sides_relax_J_per_m2": 0.46, "work_to_part_by_PET_MAD_J_per_m2": 0.19, "given_back_as_sides_relax_J_per_m2": {"film": 0.02, "ceramic": 0.0}, "contact_angle_degrees": 140, "metal_surface_energy_J_per_m2": 1.85, "ceramic_surface_energy_mean_of_both_faces_J_per_m2": 0.19, "first_layer_above_highest_ceramic_atom_angstrom": 2.95, "first_layer_to_nearest_ceramic_atom": {"Cu–Br": {"least_angstrom": 2.92, "mean_angstrom": 3.52, "film_atoms": 15, "film_atoms_near_the_least": 4, "near_means_within_angstrom": 0.35}, "Cu–K": {"least_angstrom": 3.17, "mean_angstrom": 3.63, "film_atoms": 15, "film_atoms_near_the_least": 7, "near_means_within_angstrom": 0.35}}, "in_the_top_angstrom_of_a_cell_of_the_bare_face": "1 Br and 1 K", "area_angstrom2": 85.5, "film_principal_strains": [0.0384, -0.0008], "angle_as_laid_between_film_shortest_in_plane_bond_and_face_shortest_repeat_degrees": 14.0, "k_mesh": [3, 3, 1], "electron_barrier_with_HSE06_edges_eV": 2.36, "ceramic_HSE06_gap_on_its_mesh_eV": 5.69, "barrier_range_over_the_middle_atoms_eV": 0.07, "barrier_definition": "The bulk's HSE06 conduction edge, lined up on the electrostatic potential at the slab's middle atoms, less the slab's r²SCAN+rVV10 Fermi level. The range is the span of those atoms' line-ups. That span is between single sites of a thin, relaxed slab, and isn't the mean's error. In 173 test designs the innermost atoms alone moved the mean by at most about 0.25 eV.", "bulk_HSE06_and_r2SCAN_edges_seconds_on_16_CPUs": 6, "crystals": ["KBr is indexed in Fm-3m, with a = 6.537 Å, as DFT relaxed it. It started from the Crystallography Open Database's entry 9008650, which PET-MAD relaxed first."], "structure_relaxed_by_PET_MAD": {"cell_angstrom": [[9.244, 0.0, 0.0], [0.0, 9.244, 0.0], [0.0, 0.0, 26.774]], "elements": ["Br", "Br", "Br", "Br", "K", "K", "K", "K", "Br", "Br", "Br", "Br", "K", "K", "K", "K", "Br", "Br", "Br", "Br", "K", "K", "K", "K", "Cu", "Cu", "Cu", "Cu", "Cu", "Cu", "Cu", "Cu", "Cu", "Cu", "Cu", "Cu", "Cu", "Cu", "Cu", "Cu", "Cu", "Cu", "Cu", "Cu", "Cu", "Cu", "Cu", "Cu", "Cu", "Cu", "Cu", "Cu", "Cu", "Cu", "Cu", "Cu", "Cu", "Cu", "Cu", "Cu", "Cu", "Cu", "Cu", "Cu", "Cu", "Cu", "Cu", "Cu", "Cu", "Cu", "Cu", "Cu", "Cu", "Cu", "Cu", "Cu", "Cu", "Cu", "Cu", "Cu", "Cu", "Cu", "Cu", "Cu"], "positions_angstrom": [[2.312, 2.307, 5.5], [2.312, 6.929, 5.5], [6.934, 2.307, 5.5], [6.934, 6.929, 5.5], [0.002, 9.239, 5.517], [0.002, 4.617, 5.517], [4.624, 9.239, 5.517], [4.624, 4.617, 5.517], [0.0, 0.0, 8.8], [0.0, 4.622, 8.8], [4.622, 0.0, 8.8], [4.622, 4.622, 8.8], [2.311, 2.311, 8.8], [2.311, 6.933, 8.8], [6.933, 2.311, 8.8], [6.933, 6.933, 8.8], [2.352, 2.284, 12.191], [2.284, 6.901, 12.182], [6.962, 2.334, 12.185], [6.91, 6.97, 12.192], [0.008, -0.001, 12.073], [0.003, 4.618, 12.068], [4.624, -0.006, 12.076], [4.629, 4.621, 12.073], [12.051, 11.153, 15.051], [9.593, 10.52, 15.219], [16.386, 9.89, 15.179], [13.92, 9.291, 15.241], [12.694, 13.612, 15.224], [10.21, 13.001, 15.211], [7.744, 12.36, 15.113], [14.518, 11.758, 15.178], [13.316, 16.075, 15.186], [10.849, 15.464, 15.095], [8.386, 14.825, 15.211], [15.15, 14.208, 15.219], [11.46, 8.687, 15.187], [8.996, 17.31, 15.225], [15.782, 16.668, 15.05], [13.454, 10.708, 17.181], [11.022, 10.087, 17.185], [8.543, 9.464, 17.214], [15.338, 8.825, 17.181], [14.094, 13.157, 17.214], [11.625, 12.522, 17.188], [9.142, 11.935, 17.193], [15.935, 11.305, 17.187], [14.717, 15.636, 17.184], [12.233, 15.015, 17.191], [9.796, 14.41, 17.196], [16.564, 13.758, 17.193], [12.853, 17.467, 17.21], [10.4, 16.848, 17.192], [7.907, 16.239, 17.187], [14.877, 10.245, 19.219], [12.412, 9.629, 19.219], [9.947, 9.013, 19.219], [7.482, 8.396, 19.219], [15.493, 12.71, 19.219], [13.028, 12.094, 19.219], [10.563, 11.478, 19.219], [8.098, 10.862, 19.219], [16.11, 15.176, 19.219], [13.644, 14.559, 19.219], [11.179, 13.943, 19.219], [8.714, 13.327, 19.219], [14.261, 17.024, 19.219], [11.796, 16.408, 19.219], [9.33, 15.792, 19.219], [12.001, 11.067, 21.274], [9.536, 10.451, 21.274], [16.315, 9.834, 21.274], [13.85, 9.218, 21.274], [12.617, 13.532, 21.274], [10.152, 12.916, 21.274], [7.687, 12.3, 21.274], [14.466, 11.683, 21.274], [13.234, 15.997, 21.274], [10.768, 15.381, 21.274], [8.303, 14.765, 21.274], [15.082, 14.148, 21.274], [11.385, 8.602, 21.274], [8.92, 17.23, 21.274], [15.699, 16.614, 21.274]]}, "structure_relaxed_by_DFT": {"cell_angstrom": [[9.244, 0.0, 0.0], [0.0, 9.244, 0.0], [0.0, 0.0, 26.774]], "elements": ["Br", "Br", "Br", "Br", "K", "K", "K", "K", "Br", "Br", "Br", "Br", "K", "K", "K", "K", "Br", "Br", "Br", "Br", "K", "K", "K", "K", "Cu", "Cu", "Cu", "Cu", "Cu", "Cu", "Cu", "Cu", "Cu", "Cu", "Cu", "Cu", "Cu", "Cu", "Cu", "Cu", "Cu", "Cu", "Cu", "Cu", "Cu", "Cu", "Cu", "Cu", "Cu", "Cu", "Cu", "Cu", "Cu", "Cu", "Cu", "Cu", "Cu", "Cu", "Cu", "Cu", "Cu", "Cu", "Cu", "Cu", "Cu", "Cu", "Cu", "Cu", "Cu", "Cu", "Cu", "Cu", "Cu", "Cu", "Cu", "Cu", "Cu", "Cu", "Cu", "Cu", "Cu", "Cu", "Cu", "Cu"], "positions_angstrom": [[2.312, 2.307, 5.5], [2.312, 6.929, 5.5], [6.934, 2.307, 5.5], [6.934, 6.929, 5.5], [0.002, 9.239, 5.517], [0.002, 4.617, 5.517], [4.624, 9.239, 5.517], [4.624, 4.617, 5.517], [0.0, 0.0, 8.8], [0.0, 4.622, 8.8], [4.622, 0.0, 8.8], [4.622, 4.622, 8.8], [2.311, 2.311, 8.8], [2.311, 6.933, 8.8], [6.933, 2.311, 8.8], [6.933, 6.933, 8.8], [2.337, 2.293, 12.215], [2.306, 6.924, 12.13], [6.941, 2.314, 12.126], [6.921, 6.953, 12.216], [0.005, 0.001, 12.059], [0.003, 4.618, 12.057], [4.625, -0.002, 12.059], [4.628, 4.623, 12.059], [12.064, 11.144, 15.067], [9.597, 10.522, 15.203], [16.388, 9.901, 15.164], [13.922, 9.292, 15.228], [12.698, 13.61, 15.208], [10.216, 12.996, 15.196], [7.76, 12.373, 15.137], [14.531, 11.758, 15.164], [13.305, 16.076, 15.168], [10.838, 15.452, 15.129], [8.381, 14.83, 15.196], [15.152, 14.211, 15.203], [11.462, 8.675, 15.168], [8.996, 17.312, 15.208], [15.774, 16.679, 15.067], [13.46, 10.712, 17.164], [11.024, 10.085, 17.162], [8.543, 9.468, 17.188], [15.342, 8.83, 17.164], [14.098, 13.156, 17.188], [11.628, 12.528, 17.169], [9.153, 11.932, 17.179], [15.937, 11.307, 17.169], [14.715, 15.638, 17.162], [12.24, 15.015, 17.175], [9.792, 14.406, 17.178], [16.562, 13.767, 17.178], [12.855, 17.469, 17.186], [10.401, 16.854, 17.175], [7.914, 16.242, 17.169], [14.874, 10.243, 19.193], [12.408, 9.627, 19.193], [9.943, 9.011, 19.193], [7.478, 8.395, 19.193], [15.49, 12.709, 19.193], [13.025, 12.092, 19.193], [10.56, 11.476, 19.193], [8.094, 10.86, 19.193], [16.106, 15.174, 19.193], [13.641, 14.557, 19.193], [11.176, 13.941, 19.193], [8.711, 13.325, 19.193], [14.257, 17.022, 19.193], [11.792, 16.406, 19.193], [9.327, 15.79, 19.193], [11.998, 11.065, 21.248], [9.532, 10.449, 21.248], [16.312, 9.833, 21.248], [13.846, 9.216, 21.248], [12.614, 13.53, 21.248], [10.149, 12.914, 21.248], [7.684, 12.298, 21.248], [14.463, 11.681, 21.248], [13.23, 15.995, 21.248], [10.765, 15.379, 21.248], [8.3, 14.763, 21.248], [15.079, 14.146, 21.248], [11.381, 8.6, 21.248], [8.916, 17.228, 21.248], [15.695, 16.612, 21.248]]}, "notes_on_the_results": {"warnings": ["The ceramic itself would cleave for less than the work of adhesion, at 0.37 J/m²."]}, "run_times": ["search of a film's placings with PET-MAD (84 atoms): 47 s on 16 vCPUs (Intel Xeon).", "r²SCAN+rVV10 relaxation of a slab, 5 runs (24 to 84 atoms): 20 to 152 s each on 16 vCPUs (AMD EPYC, Intel Xeon).", "r²SCAN+rVV10 levels of a slab (84 atoms): 57 s on 16 vCPUs (AMD EPYC)."]}